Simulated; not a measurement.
{"formula": "Cs3Sb", "space_group": "Fm-3m", "property": "lattice thermal conductivity", "of": {"temperature_K": 300}, "method": {"name": "harmonic phonons by finite displacements in r²SCAN+rVV10", "program": "Our DFT code for the forces and phonopy 4.13 for the interpolation, with our own scripts for the force constants and sums", "known_error": "In our tests of r²SCAN, 11 of 136 crystals with a measured structure had an imaginary mode, and in 7 crystals whose lowest mode was at 20i to 73i cm⁻¹, VASP's lay within 9 cm⁻¹ of it."}, "notes": ["The values leave out spin–orbit coupling.", "The remaining notes are on the crystal's structure and ground state.", "The gap in r²SCAN+rVV10 is typically 20 to 30% too narrow, by our tests.", "With spin–orbit coupling a gap in r²SCAN+rVV10 is usually too narrow, so it needn't be nearer the real one than the gap without."], "values": {"conductivity_W_per_m_K": null}, "structure": {"cell": {"a": 9.084}, "sites": [["Cs", "4a", 0, 0, 0], ["Cs", "8c", 0.25, 0.25, 0.25], ["Sb", "4b", 0.5, 0.5, 0.5]], "relaxed_in": "r²SCAN+rVV10", "starting_structure": "a calculated one from the Materials Project"}, "ground_state": {"method": "r²SCAN+rVV10", "program": "our DFT code", "energy_above_hull_meV_per_atom": 5, "magnetic_order": "none"}, "notes_on_the_results": {"notes": ["No conductivity was calculated, since the Boltzmann equation needs every phonon to be real.", "There are imaginary modes at 3 of the 8 wavevectors that were calculated. The lowest calculated mode is 19i cm⁻¹ at X. It has 82% of its kinetic energy on Cs and 18% on Sb, and moves the atoms mostly across the wavevector. Cs moves furthest. So the crystal would probably distort at 0 K, unless zero-point motion prevents it. Heat can make such a structure stable, which harmonic phonons can't show.", "The remaining notes are on the crystal's structure and ground state.", "The crystal lies 5 meV per atom above another structure of this formula, one from our own calculations in space group Pmmn."]}, "run_times": {"this_property": ["Our DFT code, r²SCAN+rVV10 single point, 3 runs (4 atoms, 256 k-points): 8 to 14 s each on 4 vCPUs (AMD EPYC), summing to 36 s.", "Our DFT code, r²SCAN+rVV10 single point, 15 runs: from 14 s (8 atoms, 128 k-points) to 32 s (16 atoms, 64 k-points) on 16 vCPUs (AMD EPYC), summing to 6.2 min.", "Our DFT code, r²SCAN DFPT permittivity and Born charges with their ground state (4 atoms, 5×5×5 k-mesh, further k-points of its own for the field's response): 17 s on 4 vCPUs (AMD EPYC).", "phonopy, phonon spectrum and thermal properties from given force constants (4 atoms): 2 s on 4 vCPUs (AMD EPYC).", "phonopy, phonon density of states from given force constants (4 atoms): 3 s on 4 vCPUs (AMD EPYC).", "Together these used 1.7 vCPU-hours."]}}